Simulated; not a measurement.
{"formula": "RbUOCl4", "space_group": "C2/m", "property": "effective masses", "method": {"name": "r²SCAN+rVV10 without spin–orbit coupling or phonons, as the bare bands' conductivity masses, averaged over each edge's carriers at 300 K", "program": "The DFT code and BoltzTraP2 26.3.1"}, "notes": ["A carrier's mass is the harmonic mean over directions.", "The distance to the next band is the least at one k-point, among the states within 0.1 eV of the edge.", "The masses are averaged over magnetic domains.", "The moments are held in their order, which a real crystal may have lost at 300 K. Another order, even of nearly the same energy, can halve or double a heavy mass.", "Values are capped at 50 mₑ. A heavier mass is only rough, and the interpolation's noise can make it far too light.", "In reality an actinide's 5f bands are much changed by spin–orbit coupling and by correlation, which are left out, so the figures for any edge that is made of them are only a rough guide.", "The remaining notes are on the crystal's structure and ground state.", "A partly filled 5f shell has several states in r²SCAN, and a calculation can end in one that is up to 0.1 eV per atom above the lowest, with another gap and another ranking of the magnetic orders.", "The ground state's moments on uranium are the spins alone, without the orbital moments that spin–orbit coupling brings. The real moments on uranium, and their order, may be quite different, or they may vanish.", "r²SCAN puts the filled 5f levels of uranium too high and the empty ones too low, so the real gap may be much wider than r²SCAN's, as it was by 1.5 to 2 eV in our tests of three dioxides.", "With spin–orbit coupling a gap in r²SCAN+rVV10 is usually too narrow, so it needn't be nearer the real one than the gap without.", "r²SCAN+rVV10 can choose the wrong magnetic order, or give one to a crystal that really has none."], "caution": "Some of these results are doubtful; see the notes after them.", "values": {"electron_mass_mₑ": 24, "electron_masses_by_direction_mₑ": {"along b": 17, "at 9° from the normal to the bc plane": 25, "at 9° from c": 42}, "electron_density_of_states_mass_mₑ": 13, "effective_density_of_conduction_states_at_300_K_per_cm3": 1.2e+21, "distance_to_the_next_conduction_band_of_its_spin_eV": 0.07, "hole_mass_mₑ": "over 50", "hole_masses_by_direction_mₑ": {"at 2° from a": "over 50", "along b": "over 50", "at 2° from the normal to the ab plane": "over 50"}, "hole_density_of_states_mass_mₑ": 32, "effective_density_of_valence_states_at_300_K_per_cm3": 4.6e+21, "distance_to_the_next_valence_band_of_its_spin_eV": 1.24}, "structure": {"cell": {"a": 12.193, "b": 4.123, "c": 7.844, "beta": 109.39}, "sites": [["Rb", "2a", 0, 0, 0], ["U", "2d", 0, 0.5, 0.5], ["O", "2c", 0, 0, 0.5], ["Cl", "4i", 0.3454, 0, 0.1812], ["Cl", "4i", 0.3519, 0, 0.6691]], "relaxed_in": "r²SCAN+rVV10", "starting_structure": "a guess, made by putting other elements into another crystal's structure, and relaxing or resizing it with learned potentials"}, "ground_state": {"method": "r²SCAN+rVV10", "program": "dft", "energy_above_hull_meV_per_atom": 0, "magnetic_order": "antiferromagnetic"}, "notes_on_the_results": {"notes": ["Holes: 1300 mₑ at 2° from a, 8100 along b and 11000 at 2° from the normal to the ab plane, with a harmonic mean of 3000. Their density-of-states mass, with all bands and valleys, is 32.2 mₑ. At the edge's own wavevector, the next band of its spin lies 1.24 eV lower. Among the states within 0.1 eV of the edge, that vertical distance is no smaller.", "The gap of these bands, 1.58 eV, is well under HSE06's, 3.80, so their edges may be other states than the real ones, or have other shapes.", "The magnetic cell is twice as large as the crystal's primitive cell. That folds the bands, so the next band can be the same one, brought from another wavevector.", "The remaining notes are on the crystal's structure and ground state.", "The crystal's strongest bonds, judged by their lengths, formed layers before its relaxation, and now form a three-dimensional network."], "on_the_method": {"known_error": "We have no test on magnets or on bands as narrow as its electrons' and holes', whose masses depend strongly on the functional, and whose real carriers often hop as small polarons."}}, "run_times": {"this_property": ["r²SCAN+rVV10 single point with band energies, 4 runs (14 atoms, 120 k-points, spin-polarised): from 21 s (bands at 88 k-points) to 51 s (bands at 320 k-points) on 16 vCPUs (AMD EPYC), summing to 2.5 min.", "BoltzTraP2, band interpolation and Boltzmann transport (14 atoms, 16 bands, 282 irreducible k-points): 5 s on 4 vCPUs (AMD EPYC).", "Together these used 41 vCPU-minutes."]}}